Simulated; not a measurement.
{"material": "Fe(110) on GaN(11−20) (wurtzite structure)", "family": "metal films on covalent crystals", "design": {"metal": "Fe(110)", "substrate": "GaN(11-20)"}, "interface": "Fe(110) on GaN(11−20) (wurtzite structure)", "metal_structure": "bcc", "model": "A clean film on a clean face, at 0 K. It is strained to a common cell with at least six of its atoms to a layer, and never to a smaller one or a multiple of that, even where the two lattices match, so it usually meets the face at many different sites. The work of adhesion is the work to part them, or twice the metal's surface energy if that is less. The contact angle follows from it by the Young–Dupré equation.", "method": "r²SCAN+rVV10 with PAW at 450 eV, in the DFT code. The learned potential PET-MAD searched for the face's reconstruction and the film's placing, and DFT relaxed the lowest that it found, with the ceramic's lower half held and the film's outer layers rigid. There is no dipole correction. Each material's crystal and surface energy, and an insulator's band edges, were calculated once beforehand, and aren't among this design's timed runs.", "check_against_measurements": {"summary": "This method failed its check. The work of adhesion was compared with published wetting, mostly read at second hand. Nearly all is of liquid drops, whose works were divided by 0.78, the median ratio of the liquids' measured tensions to the calculated surface energies. On 27 pairs, changes were 0.65 J/m² off, where 0.45 was allowed and predicting none gives 0.61, and the values were 0.7 J/m² too high on average, perhaps because the measured faces were oxidised. Changes of metal on one crystal were 0.44 off, against 0.70, and changes of crystal 0.92, against 0.36. The angle was not scored, and the height and the barrier are unchecked. Only six of the listed crystals were compared, and no film of Sb, Bi or a compound.", "properties": {}}, "warnings": ["PET-MAD has no spin and distorts iron films, so this placing is little better than random. A defect left in the film can lower the work by about 0.25 J/m².", "The pair was screened for reactions by a potential with no spin, which can miss this metal's."], "work_of_adhesion_J_per_m2": 2.65, "work_to_part_J_per_m2": 2.65, "work_to_part_before_sides_relax_J_per_m2": 3.34, "work_to_part_by_PET_MAD_J_per_m2": 2.9, "given_back_as_sides_relax_J_per_m2": {"film": 0.13, "ceramic": 0.57}, "contact_angle_degrees": 94, "metal_surface_energy_J_per_m2": 2.84, "ceramic_surface_energy_mean_of_both_faces_J_per_m2": 2.18, "first_layer_above_highest_ceramic_atom_angstrom": 1.82, "first_layer_to_nearest_ceramic_atom": {"Fe–Ga": {"least_angstrom": 2.38, "mean_angstrom": 2.58, "film_atoms": 15, "film_atoms_near_the_least": 12, "near_means_within_angstrom": 0.35}, "Fe–N": {"least_angstrom": 1.94, "mean_angstrom": 2.47, "film_atoms": 15, "film_atoms_near_the_least": 7, "near_means_within_angstrom": 0.35}}, "in_the_top_angstrom_of_a_cell_of_the_bare_face": "2 N and 2 Ga", "area_angstrom2": 85.4, "film_principal_strains": [0.021, -0.0326], "angle_as_laid_between_film_shortest_in_plane_bond_and_face_shortest_repeat_degrees": 8.6, "k_mesh": [4, 2, 1], "electron_barrier_with_HSE06_edges_eV": 1.02, "ceramic_HSE06_gap_on_its_mesh_eV": 3.25, "barrier_range_over_the_middle_atoms_eV": 0.16, "barrier_definition": "The bulk's HSE06 conduction edge, lined up on the electrostatic potential at the slab's middle atoms, less the slab's r²SCAN+rVV10 Fermi level. The range is the span of those atoms' line-ups. That span is between single sites of a thin, relaxed slab, and isn't the mean's error. In 173 test designs the innermost atoms alone moved the mean by at most about 0.25 eV.", "bulk_HSE06_and_r2SCAN_edges_seconds_on_16_CPUs": 12, "structure_relaxed_by_PET_MAD": {"cell_angstrom": [[-5.501, 5.173, 0.0], [-5.501, -10.345, 0.0], [0.0, 0.0, 26.516]], "elements": ["Ga", "Ga", "Ga", "Ga", "Ga", "Ga", "N", "N", "N", "N", "N", "N", "Ga", "Ga", "Ga", "N", "N", "N", "Ga", "Ga", "Ga", "N", "N", "N", "Ga", "Ga", "Ga", "Ga", "Ga", "Ga", "N", "N", "N", "N", "N", "N", "Ga", "Ga", "Ga", "Ga", "Ga", "Ga", "N", "N", "N", "N", "N", "N", "Ga", "Ga", "Ga", "Ga", "Ga", "Ga", "N", "N", "N", "N", "N", "N", "Ga", "Ga", "Ga", "N", "N", "N", "Ga", "Ga", "Ga", "N", "N", "N", "Fe", "Fe", "Fe", "Fe", "Fe", "Fe", "Fe", "Fe", "Fe", "Fe", "Fe", "Fe", "Fe", "Fe", "Fe", "Fe", "Fe", "Fe", "Fe", "Fe", "Fe", "Fe", "Fe", "Fe", "Fe", "Fe", "Fe", "Fe", "Fe", "Fe", "Fe", "Fe", "Fe", "Fe", "Fe", "Fe", "Fe", "Fe", "Fe", "Fe", "Fe", "Fe", "Fe", "Fe", "Fe", "Fe", "Fe", "Fe", "Fe", "Fe", "Fe", "Fe", "Fe", "Fe", "Fe", "Fe", "Fe", "Fe", "Fe", "Fe"], "positions_angstrom": [[-3.49, -5.296, 5.707], [-8.991, -5.296, 5.707], [-3.49, -0.123, 5.707], [-7.513, -2.71, 5.707], [-7.513, -7.882, 5.707], [-2.012, -2.71, 5.707], [-9.181, -1.934, 5.5], [-3.68, 3.239, 5.5], [-3.68, -1.934, 5.5], [-7.324, -4.52, 5.5], [-1.822, 0.653, 5.5], [-7.324, 0.653, 5.5], [-4.595, -7.758, 7.051], [-4.595, 2.587, 7.051], [-4.595, -2.586, 7.051], [-10.091, -4.531, 7.08], [-4.59, 0.642, 7.08], [-4.59, -4.531, 7.08], [-6.408, 0.001, 7.051], [-6.408, -5.172, 7.051], [-0.906, 0.001, 7.051], [-6.413, -1.944, 7.08], [-6.413, -7.117, 7.08], [-6.413, 3.228, 7.08], [-3.668, -5.181, 8.689], [-9.169, -5.181, 8.689], [-3.668, -0.008, 8.689], [-7.335, -2.595, 8.689], [-7.335, -7.767, 8.689], [-1.834, -2.595, 8.689], [-9.169, -1.957, 8.689], [-3.668, 3.215, 8.689], [-3.668, -1.957, 8.689], [-7.335, -4.544, 8.689], [-1.834, 0.629, 8.689], [-7.335, 0.629, 8.689], [-6.437, -0.006, 10.272], [-6.409, -5.196, 10.239], [-0.909, -0.02, 10.276], [-4.571, -7.759, 10.276], [-4.587, 2.59, 10.257], [-4.583, -2.6, 10.263], [-6.41, -1.954, 10.283], [-6.407, -7.14, 10.25], [-6.417, 3.21, 10.3], [-10.08, -4.539, 10.348], [-4.596, 0.64, 10.264], [-4.588, -4.55, 10.322], [-3.706, -5.174, 11.939], [-9.135, -5.131, 11.942], [-3.693, -0.016, 11.838], [-7.301, -2.594, 11.893], [-7.324, -7.805, 11.814], [-1.798, -2.592, 11.916], [-9.128, -1.947, 11.849], [-3.634, 3.271, 11.83], [-3.63, -1.963, 11.845], [-7.313, -4.53, 11.811], [-1.847, 0.606, 11.869], [-7.402, 0.65, 11.86], [-4.443, -7.588, 13.517], [-4.457, 2.576, 13.384], [-4.504, -2.383, 13.471], [-9.423, -4.379, 13.928], [-4.698, 0.671, 13.304], [-4.604, -4.722, 13.82], [-6.518, -0.019, 13.411], [-6.606, -5.309, 13.368], [-1.234, 0.034, 13.584], [-6.362, -1.957, 13.429], [-6.308, -7.202, 13.28], [-6.381, 3.269, 13.545], [-4.875, 0.756, 15.201], [-6.359, -1.988, 15.415], [-3.958, -1.194, 15.585], [-1.976, 0.16, 15.741], [-8.583, -5.552, 15.17], [-6.048, -4.66, 15.46], [-3.898, -3.67, 15.31], [-1.907, -2.413, 15.165], [-10.774, -6.709, 15.311], [-8.592, -8.001, 15.542], [-6.522, -7.243, 15.188], [-3.916, -5.963, 15.219], [-7.25, 0.344, 15.619], [-5.167, -9.429, 15.389], [-8.537, -3.137, 15.434], [-5.852, 2.214, 17.062], [-7.996, -1.349, 17.048], [-5.716, -0.436, 17.158], [-3.64, 0.774, 17.214], [-9.18, -4.467, 17.197], [-7.018, -3.478, 17.171], [-4.808, -2.572, 17.181], [-2.548, -1.412, 17.26], [-0.38, -0.394, 17.238], [-9.252, -6.785, 17.176], [-6.974, -5.956, 17.147], [-4.596, -5.003, 17.246], [-2.626, -3.684, 17.253], [-6.817, -8.515, 17.189], [-4.754, -7.458, 16.892], [-4.691, 1.258, 18.997], [-6.525, -2.19, 18.997], [-4.324, -1.156, 18.997], [-2.124, -0.121, 18.997], [-8.359, -5.639, 18.997], [-6.158, -4.604, 18.997], [-3.958, -3.57, 18.997], [-1.757, -2.535, 18.997], [-10.559, -6.673, 18.997], [-7.992, -8.052, 18.997], [-5.791, -7.018, 18.997], [-3.591, -5.984, 18.997], [-6.892, 0.224, 18.997], [-5.425, -9.432, 18.997], [-8.726, -3.225, 18.997], [-5.975, 1.948, 21.016], [-7.809, -1.5, 21.016], [-5.608, -0.466, 21.016], [-3.407, 0.569, 21.016], [-9.642, -4.949, 21.016], [-7.442, -3.914, 21.016], [-5.241, -2.88, 21.016], [-3.041, -1.845, 21.016], [-0.84, -0.811, 21.016], [-9.276, -7.363, 21.016], [-7.075, -6.328, 21.016], [-4.874, -5.294, 21.016], [-2.674, -4.259, 21.016], [-6.708, -8.742, 21.016], [-4.508, -7.708, 21.016]]}, "structure_relaxed_by_DFT": {"cell_angstrom": [[-5.501, 5.173, 0.0], [-5.501, -10.345, 0.0], [0.0, 0.0, 26.516]], "elements": ["Ga", "Ga", "Ga", "Ga", "Ga", "Ga", "N", "N", "N", "N", "N", "N", "Ga", "Ga", "Ga", "N", "N", "N", "Ga", "Ga", "Ga", "N", "N", "N", "Ga", "Ga", "Ga", "Ga", "Ga", "Ga", "N", "N", "N", "N", "N", "N", "Ga", "Ga", "Ga", "Ga", "Ga", "Ga", "N", "N", "N", "N", "N", "N", "Ga", "Ga", "Ga", "Ga", "Ga", "Ga", "N", "N", "N", "N", "N", "N", "Ga", "Ga", "Ga", "N", "N", "N", "Ga", "Ga", "Ga", "N", "N", "N", "Fe", "Fe", "Fe", "Fe", "Fe", "Fe", "Fe", "Fe", "Fe", "Fe", "Fe", "Fe", "Fe", "Fe", "Fe", "Fe", "Fe", "Fe", "Fe", "Fe", "Fe", "Fe", "Fe", "Fe", "Fe", "Fe", "Fe", "Fe", "Fe", "Fe", "Fe", "Fe", "Fe", "Fe", "Fe", "Fe", "Fe", "Fe", "Fe", "Fe", "Fe", "Fe", "Fe", "Fe", "Fe", "Fe", "Fe", "Fe", "Fe", "Fe", "Fe", "Fe", "Fe", "Fe", "Fe", "Fe", "Fe", "Fe", "Fe", "Fe"], "positions_angstrom": [[-3.49, -5.296, 5.707], [-8.991, -5.296, 5.707], [-3.49, -0.123, 5.707], [-7.513, -2.71, 5.707], [-7.513, -7.882, 5.707], [-2.012, -2.71, 5.707], [-9.181, -1.934, 5.5], [-3.68, 3.239, 5.5], [-3.68, -1.934, 5.5], [-7.324, -4.52, 5.5], [-1.822, 0.653, 5.5], [-7.324, 0.653, 5.5], [-4.595, -7.758, 7.051], [-4.595, 2.587, 7.051], [-4.595, -2.586, 7.051], [-10.091, -4.531, 7.08], [-4.59, 0.642, 7.08], [-4.59, -4.531, 7.08], [-6.408, 0.001, 7.051], [-6.408, -5.172, 7.051], [-0.906, 0.001, 7.051], [-6.413, -1.944, 7.08], [-6.413, -7.117, 7.08], [-6.413, 3.228, 7.08], [-3.668, -5.181, 8.689], [-9.169, -5.181, 8.689], [-3.668, -0.008, 8.689], [-7.335, -2.595, 8.689], [-7.335, -7.767, 8.689], [-1.834, -2.595, 8.689], [-9.169, -1.957, 8.689], [-3.668, 3.215, 8.689], [-3.668, -1.957, 8.689], [-7.335, -4.544, 8.689], [-1.834, 0.629, 8.689], [-7.335, 0.629, 8.689], [-6.422, -0.013, 10.273], [-6.416, -5.188, 10.258], [-0.911, -0.018, 10.26], [-4.585, -7.766, 10.262], [-4.581, 2.569, 10.253], [-4.581, -2.6, 10.26], [-6.41, -1.958, 10.259], [-6.411, -7.132, 10.265], [-6.406, 3.211, 10.269], [-10.086, -4.543, 10.297], [-4.582, 0.623, 10.288], [-4.584, -4.549, 10.302], [-3.678, -5.171, 11.933], [-9.179, -5.168, 11.912], [-3.658, -0.016, 11.892], [-7.336, -2.596, 11.847], [-7.312, -7.782, 11.861], [-1.806, -2.606, 11.872], [-9.158, -1.949, 11.838], [-3.629, 3.235, 11.809], [-3.627, -1.956, 11.824], [-7.353, -4.535, 11.827], [-1.826, 0.627, 11.847], [-7.352, 0.633, 11.856], [-4.523, -7.737, 13.432], [-4.499, 2.607, 13.365], [-4.543, -2.581, 13.383], [-10.011, -4.58, 13.613], [-4.576, 0.629, 13.461], [-4.582, -4.574, 13.598], [-6.442, 0.009, 13.441], [-6.48, -5.192, 13.395], [-0.963, -0.019, 13.439], [-6.354, -1.94, 13.334], [-6.388, -7.148, 13.41], [-6.372, 3.21, 13.44], [-4.844, 1.214, 15.364], [-6.747, -1.982, 15.231], [-4.402, -1.124, 15.506], [-2.284, 0.054, 15.575], [-8.537, -5.454, 15.297], [-6.373, -4.389, 15.629], [-3.999, -3.53, 15.499], [-1.888, -2.372, 15.191], [-10.678, -6.602, 15.472], [-8.179, -7.91, 15.38], [-6.027, -6.893, 15.367], [-3.765, -5.863, 15.301], [-7.15, 0.415, 15.705], [-5.579, -9.32, 15.467], [-8.839, -3.097, 15.507], [-6.132, 2.053, 17.439], [-7.984, -1.375, 17.445], [-5.751, -0.377, 17.482], [-3.575, 0.684, 17.49], [-9.798, -4.842, 17.448], [-7.627, -3.776, 17.503], [-5.406, -2.764, 17.455], [-3.177, -1.744, 17.459], [-0.984, -0.709, 17.472], [-9.433, -7.258, 17.443], [-7.26, -6.195, 17.436], [-5.032, -5.204, 17.46], [-2.864, -4.134, 17.546], [-6.879, -8.615, 17.454], [-4.685, -7.586, 17.454], [-4.858, 1.36, 19.485], [-6.692, -2.088, 19.485], [-4.491, -1.054, 19.485], [-2.291, -0.019, 19.485], [-8.526, -5.537, 19.485], [-6.325, -4.502, 19.485], [-4.125, -3.468, 19.485], [-1.924, -2.433, 19.485], [-10.726, -6.571, 19.485], [-8.159, -7.951, 19.485], [-5.958, -6.916, 19.485], [-3.758, -5.882, 19.485], [-7.059, 0.326, 19.485], [-5.592, -9.33, 19.485], [-8.893, -3.123, 19.485], [-6.142, 2.05, 21.504], [-7.976, -1.399, 21.504], [-5.775, -0.364, 21.504], [-3.574, 0.67, 21.504], [-9.81, -4.847, 21.504], [-7.609, -3.812, 21.504], [-5.408, -2.778, 21.504], [-3.208, -1.744, 21.504], [-1.007, -0.709, 21.504], [-9.443, -7.261, 21.504], [-7.242, -6.226, 21.504], [-5.042, -5.192, 21.504], [-2.841, -4.157, 21.504], [-6.875, -8.64, 21.504], [-4.675, -7.606, 21.504]]}, "run_times": ["search of a film's placings with PET-MAD (132 atoms): 191 s on 16 vCPUs (AMD EPYC).", "r²SCAN+rVV10 relaxation of a slab (132 atoms): 1,329 s on 60 vCPUs (AMD EPYC).", "r²SCAN+rVV10 relaxation of a slab, 5 runs (60 to 72 atoms): 75 to 547 s each on 16 vCPUs (AMD EPYC, Intel Xeon).", "r²SCAN+rVV10 levels of a slab (132 atoms): 182 s on 60 vCPUs (Intel Xeon)."]}